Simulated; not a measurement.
{"formula": "CsCdAuS2", "space_group": "Cmme", "property": "lattice thermal conductivity", "of": {"temperature_K": 600}, "method": {"name": "the phonons' Boltzmann equation with three-phonon, four-phonon and isotope scattering, and wave-like tunnelling between branches, on forces from r²SCAN+rVV10", "program": "The DFT code, phono3py 4.13 and FourPhonon 1.3, with our own scripts for the force constants", "known_error": "In our tests near 300 K, some in PBEsol, crystals that were too anharmonic for this method or had imaginary modes came out at 0.3 to 4 times the measured value."}, "notes": ["Wavevectors q are in the reciprocal axes of the conventional cell. After ≡ comes the shortest equivalent one.", "The values leave out spin–orbit coupling.", "The remaining notes are on the crystal's structure and ground state.", "The gap in r²SCAN+rVV10 is typically 20 to 30% too narrow, by our tests.", "With spin–orbit coupling a gap in r²SCAN+rVV10 is usually too narrow, so it needn't be nearer the real one than the gap without."], "caution": "Some of these results are doubtful; see the notes after them.", "values": {"conductivity_W_per_m_K": null}, "structure": {"cell": {"a": 6.532, "b": 13.949, "c": 6.056}, "sites": [["Cs", "4g", 0, 0.25, 0.2713], ["Cd", "4a", 0.25, 0, 0], ["Au", "4d", 0, 0, 0.5], ["S", "8m", 0, 0.1103, 0.7869]], "relaxed_in": "r²SCAN+rVV10", "starting_structure": "a measured one from the Crystallography Open Database"}, "ground_state": {"method": "r²SCAN+rVV10", "program": "dft", "energy_above_hull_meV_per_atom": 0, "magnetic_order": "none"}, "notes_on_the_results": {"notes": ["The conductivity isn't settled, since in displacements as large as thermal motion's at 600 K the cubic forces are 36.8% of the harmonic ones, and we trust force constants of the lattice at rest only up to 30%. The fitted force constants give no imaginary phonon.", "Its phonons' widths are on average 11.0% of their frequencies, where we trust this perturbation theory only up to 8%. Without four-phonon scattering, whose calculated rates are unsure once they are so high, the mean width would be 5.7%. The solution itself came to 0.41 W/(m K), as a mean over directions. That and the figures below may be far off, and count as no values. In our tests, crystals that were too anharmonic mostly came out at 0.4 to 0.9 times their measured conductivities, but CuI at 4 times. The force constants were fitted to the forces in 128 randomly displaced supercells, with Born charges found by perturbation theory with r²SCAN.", "By direction, the solution came to 0.39 W/(m K) along a, 0.31 along b and 0.52 along c.", "The heat capacity is 1.48 MJ/(m³ K). In displacements as large as classical thermal motion's, the cubic forces are 37% of the harmonic ones. The strongest bonds set that figure, which says little of a loosely held atom. Over all the modes, most of which carry little heat, the phonons' widths are on average 11.0% of their frequencies, and would be 5.7% without four-phonon scattering. Four-phonon collisions make 33% of the scattering of those that carry the heat.", "Half of the heat is carried by phonons below 28 cm⁻¹, and nine tenths below 99, in a spectrum that reaches 342 and whose widest gap runs from 114 to 179. Half is carried by free paths of over 3.3 nm, in modes that hold 1.9% of the heat capacity. Half is carried by phonons that are faster than 1.3 km/s, and half by those that live longer than 2.6 ps. These medians follow whichever modes still carry the heat, so more scattering can raise them.", "By frequency, in steps of 25 cm⁻¹ from zero, the shares of the heat are 43, 30, 11, 6, 2, 0, 0, 1 and 4%, with 2% above 225. By branch, counted from the lowest at each wavevector, the first 6 carry 20, 23, 17, 3, 4 and 3%, and the other 24 together 30%.", "These are the 8 modes with the largest shares of the heat on this mesh of 990 wavevectors, each with its number of equivalent wavevectors, its frequency, speed and lifetime, and their joint share: branch 3 at q = (0, 1/5, 0), ×2, 13 cm⁻¹, 2.6 km/s, 22 ps, 2.8%; branch 2 at q = (1/9, 0, 0), ×2, 8 cm⁻¹, 1.3 km/s, 57 ps, 2.4%; branch 1 at q = (0, 0, 1/11), ×2, 7 cm⁻¹, 1.3 km/s, 62 ps, 2.2%; branch 3 at q = (1/9, 0, 1/11), ×4, 19 cm⁻¹, 2.5 km/s, 7.8 ps, 1.7%; branch 3 at q = (1/9, 1/5, 1/11), ×8, 23 cm⁻¹, 2.5 km/s, 4.3 ps, 1.6%; branch 2 at q = (1/9, 1/5, 0), ×4, 12 cm⁻¹, 1.6 km/s, 17 ps, 1.6%; branch 3 at q = (0, 0, 1/11), ×2, 13 cm⁻¹, 2.5 km/s, 12 ps, 1.5%; branch 3 at q = (1/9, 0, 0), ×2, 14 cm⁻¹, 2.4 km/s, 9.9 ps, 1.4%. The modes nearest Γ also stand for the longer waves that the mesh misses, so their shares, and those of the lowest frequencies, depend on the mesh. The four-phonon rates are sampled at random, so the lifetime and share of a mode that is scattered mostly that way can be far off.", "It would be 54% higher without four-phonon scattering, the same with one isotope of each element, and the same by relaxation times, which treat every collision as resisting the flow. Tunnelling between modes gives 33% of it, or 0.13 W/(m K), which is left out of the shares of the heat above. Our own correction for the longest sound waves, which phono3py's mesh samples poorly, gives 6% of the conductivity. In grains of 100 nm, whose walls scatter every phonon, it is 0.38 W/(m K), or 93% as much. That includes 0.13 W/(m K) of tunnelling, which was calculated again with the walls' scattering added to the modes' widths. Of the heat in those grains, tunnelling aside, half is carried below 30 cm⁻¹ and nine tenths below 100, and the lowest three branches carry 57%. With tunnelling, the conductivity within such a grain is 0.37 W/(m K) along a, 0.29 along b and 0.49 along c. Tunnelling isn't calculated again for the mean values without four-phonon scattering and with one isotope of each element, but is held at 0.13 W/(m K).", "By the fitted force constants, the lowest optical mode at Γ is 32 cm⁻¹, moving the atoms mostly along a, with 71% of its kinetic energy on Cs and 25% on Au; and the lowest mode of the waves that double the cell, at the zone-boundary point q = (1, 0, 0) ≡ (0, 1, 0), is 15 cm⁻¹, moving the atoms mostly along a, with 61% of its kinetic energy on Au, 25% on Cd and 14% on S. Under 40 cm⁻¹ the fit can be off by tens of cm⁻¹, and can hide a weak instability. A mode can be low because its atoms are heavy, so these shares needn't show which atom is held most loosely.", "At 600 K its phonons are strongly damped. Heat then also shifts their frequencies, which is left out, and can change the value by a third or more.", "A separate calculation of its harmonic spectrum, by frozen waves, found no imaginary mode at its own wavevectors."]}, "run_times": {"this_property": ["Drawing of randomly displaced supercells: 1 s on 4 vCPUs (AMD EPYC).", "r²SCAN+rVV10 single point, 132 runs: from 8 s (40 atoms, 6 k-points) to 23 s (50 atoms, 12 k-points) on 16 vCPUs (AMD EPYC), summing to 29 min.", "r²SCAN DFPT permittivity and Born charges with their ground state (10 atoms, 48 k-points, further k-points of its own for the field's response): 31 s on 16 vCPUs (AMD EPYC).", "phono3py and FourPhonon, phonon Boltzmann transport with three-phonon scattering and randomly sampled four-phonon processes, after a fit of force constants to given forces (10 atoms, 990 three-phonon q-points): 3.6 min on 16 vCPUs (Intel Xeon).", "Together these used 8.8 vCPU-hours."]}}